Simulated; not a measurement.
{"formula": "PbZrO4", "space_group": "I4_1md", "property": "piezoelectric response", "method": {"name": "r²SCAN, from the Berry phases and stresses of strained cells, the Born charges and the vibrations at Γ, at 0 K", "program": "dft", "known_error": "In our tests of r²SCAN on three crystals like wurtzite, d₃₃ was 2 to 20% from the measured one, and a soft crystal's coefficients, or those whose electrons' and atoms' parts largely cancel, can be much further off."}, "notes": ["The coefficients are the independent ones of one domain, in Voigt's notation, with x along a and y in the plane of a and b. e is for a held strain, and d for a free crystal. Both change sign in the inverted crystal.", "The values leave out spin–orbit coupling.", "The remaining notes are on the crystal's structure and ground state.", "The gap in r²SCAN is typically 20 to 30% too narrow, by our tests."], "caution": "Some of these results are doubtful; see the notes after them.", "structure": {"cell": {"a": 6.94, "c": 6.709}, "sites": [["Pb", "4a", 0, 0, 0], ["Zr", "4a", 0, 0, 0.4937], ["O", "8b", 0, 0.3033, 0.5061], ["O", "8b", 0, 0.3074, 0.9905]], "relaxed_in": "r²SCAN", "starting_structure": "a calculated one from the Alexandria database"}, "values": {"largest_longitudinal_e_C_per_m2": 0.39, "largest_longitudinal_d_pC_per_N": 1.7, "largest_shear_d_pC_per_N": 2.0, "size_of_hydrostatic_d_pC_per_N": 0.4, "largest_longitudinal_g_mV_m_per_N": 8.5, "largest_thickness_coupling_k2_percent": 0.2, "largest_shear_thickness_coupling_k2_percent": 0.1, "largest_clamped_film_e31f_C_per_m2": 0.16, "largest_harvesting_figure_GPa": 0.12, "e_C_per_m2": {"e15": -0.14, "e31": -0.01, "e33": -0.39}, "d_pC_per_N": {"d15": -2.0, "d31": 0.7, "d33": -1.7}, "elastic_constants_GPa": {"C11": 351, "C12": 10.8, "C13": 145, "C33": 337, "C44": 72.9, "C66": 28.3}}, "ground_state": {"method": "r²SCAN", "program": "dft", "energy_above_hull_meV_per_atom": 67, "magnetic_order": "none"}, "notes_on_the_results": {"notes": ["The longitudinal e is largest in size along c, at −0.39 C/m². Of that, +0.02 comes from the electrons with the atoms held, and −0.41 from the atoms' shifts, to which the vibration at 318 cm⁻¹ (77% O and 19% Zr, by kinetic energy) gives −0.37.", "A plate's most nearly longitudinal thickness vibration has a coupling k² of up to 0.2%, with the plate's normal along c. Along it, the static permittivity with the cell held is 22.8, and the stiffness against stretching is 337 GPa. A shear thickness vibration's k² is up to 0.1%, with the normal along (x, y, z) = (0.96, 0.00, 0.28). Its motion is along (x, y, z) = (−0.23, 0.00, 0.97), with an e of 0.15 C/m² in size and a stiffness at zero field of 79.7 GPa. The static permittivity along that normal is 28.5.", "In a film that its substrate holds in the plane, the transverse coefficient e₃₁,f, which is the charge on its faces for a stretch in the plane, is up to 0.16 C/m² in size, with the film's normal along (x, y, z) = (0.38, 0.00, 0.92). With that normal, e₃₁,f is +0.16 C/m² for a stretch along (x, y, z) = (0.00, 1.00, 0.00), against +0.13 for one across that. Of the +0.16, −0.02 comes from the electrons with the atoms held, and +0.18 from the atoms' shifts, to which the vibration at 318 cm⁻¹ (77% O and 19% Zr, by kinetic energy) gives +0.14. The harvesting figure e₃₁,f²/ε is up to 0.12 GPa, with the normal along (x, y, z) = (0.29, 0.00, 0.96), where the film's relative permittivity is 23.3.", "In size, the largest longitudinal d is 1.7 pC/N, along c. The largest voltage coefficient g of a plate with electrodes on its faces, which is d over the free crystal's permittivity, both along its normal, is 8.5 mV m/N, along c. The largest shear coefficient of any cut is 2.0 pC/N in size, with the field along any direction normal to c, and the shear in a plane that contains the field. The hydrostatic coefficient, which is the polarisation that an equal pressure on all sides gives, is 0.4 pC/N in size. For a field along the polar axis, in whichever sense gives the larger result, the least of the three principal strain coefficients is −0.7 pC/N. That is no further from zero than its error of 0.8 pC/N, so its sign isn't settled.", "The remaining notes are on the crystal's structure and ground state.", "Another structure of this formula, one built by analogy with a form of ZrGeO₄, in space group I4_1/a, lies 20 meV per atom below the crystal."]}, "run_times": {"this_property": ["r²SCAN DFPT Γ-point phonons, permittivity and Born charges with their ground state (12 atoms, 192 k-points, further k-points of its own for the field's response): 39 s on 16 vCPUs (AMD EPYC).", "r²SCAN single point with Berry-phase polarisation, 5 runs (12 atoms, 6×6×6 k-mesh): 13 to 24 s each on 4 vCPUs (AMD EPYC), summing to 97 s.", "Together these used 17 vCPU-minutes."]}}